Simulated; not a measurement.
{"formula": "Fe3Ni4Zn", "space_group": "Pmmm", "property": "magnetocrystalline anisotropy and orbital moments", "method": {"name": "r²SCAN with spin–orbit coupling, in the projected form, by second variation, summed by tetrahedra", "program": "dft", "known_error": "On 20 ferromagnetic metals in our tests, given their measured structures and orders, it had the measured easy direction for 16 and the anisotropy constant within a factor of two for 10, but another order can reverse its sign. r²SCAN has no unique form for spins that can tilt. On 60 random magnets with small cells, in the DFT code but with smearing, older PAW data and coarser k-meshes, the spin–orbit part in its multicollinear form, which we trust less, differed from the projected form's by a median of 21%, and had the other sign for 6. In the projected form, second variation came within 10% of self-consistent runs for 56 of the 58 of those that had both."}, "notes": ["The anisotropy field is 2K/M, the magnetic hardness is √(K/μ₀M²), and the bound on the energy product is for a coercivity as large as that field.", "The anisotropy is for 0 K, and includes the dipolar energy. We haven't tested the orbital moments against measurements.", "An element's sites are numbered as they come in the structure.", "The remaining notes are on the crystal's structure and ground state.", "r²SCAN puts the magnetic metals Cr, Fe and Co too low in energy beside many of their compounds, so one that has been made can seem unstable, most of all where that element is among its competing phases.", "r²SCAN can give a metal moments that are too large, or that the real one lacks, and can choose the wrong order."], "values": {"anisotropy_constant_MJ_per_m3": 0.53, "anisotropy_energy_meV_per_magnetic_atom": 0.043, "easy_axis": "b", "hard_axis": "c", "direction_is_clear_of_the_k_point_error": true, "anisotropy_field_T": 0.94, "magnetic_hardness_parameter": 0.57, "bound_on_the_energy_product_kJ_per_m3": 410, "spin_magnetisation_T": 1.43, "orbital_moments_μB": {"spins along b": {"Fe1": 0.041, "Fe2": 0.061, "Ni1": 0.039, "Ni2": 0.04, "Ni3": 0.043}, "spins along a": {"Fe1": 0.052, "Fe2": 0.056, "Ni1": 0.038, "Ni2": 0.042, "Ni3": 0.041}}}, "structure": {"cell": {"a": 3.453, "b": 3.63, "c": 7.245}, "sites": [["Fe", "1a", 0, 0, 0], ["Fe", "2r", 0, 0.5, 0.2445], ["Ni", "1f", 0.5, 0.5, 0], ["Ni", "1h", 0.5, 0.5, 0.5], ["Ni", "2s", 0.5, 0, 0.2455], ["Zn", "1c", 0, 0, 0.5]], "relaxed_in": "r²SCAN", "starting_structure": "a calculated one from the Alexandria database"}, "ground_state": {"method": "r²SCAN", "program": "dft", "energy_above_hull_meV_per_atom": 47, "magnetic_order": "ferromagnetic"}, "notes_on_the_results": {"notes": ["Spin–orbit coupling is added to the collinear state by second variation. In r²SCAN the spin moments within atomic spheres are Fe1 2.92, Fe2 3.06, Ni1 0.76, Ni2 0.62, Ni3 0.71, Zn −0.05 μB. The magnetic atoms are taken to be those of Fe1, Fe2, Ni1, Ni2 and Ni3.", "The easiest direction is b. Spins along a cost 0.043 meV per magnetic atom more, and along c, the hardest, 0.047. The barrier between the first two is K = 0.53 MJ/m³, to within about 0.02 from the k-points and how they are summed.", "In meV per magnetic atom, the energy along a less that along b is made of +0.0357 from spin–orbit coupling in second variation with smearing, +0.0011 from removing the smearing and +0.0064 from the dipolar fields between the atoms (without a sample's shape). Half the change in each element's spin–orbit energy is Fe +0.0152, Ni +0.0192, Zn +0.0018. That splits what two elements cause together equally between them, and would add up to the first part if second order were exact.", "Orbital moments are means over a site's atoms, projected on orthogonalised (Löwdin) atomic orbitals, in second variation, and positive where parallel to the atom's spin.", "The dipolar part is summed over the spin density of the run without spin–orbit coupling. It leaves out each atom's field on itself, taking an atom to be all the points that lie nearest to it. With touching spheres as the atoms, it would be +0.0062 meV per magnetic atom, in place of +0.0064.", "In its projected form, r²SCAN sees the spin density only along the direction that is being tested, so a tilt of the spins away from that direction has no exchange field.", "The finest k-mesh has 3,456 points. The directions' energies are summed on it by tetrahedra, which have no smearing but converge more slowly with the k-mesh. The density, the spin and orbital moments and the elements' shares have a Gaussian smearing of 0.1 eV. The PAW data and the cutoff, of 561 eV, are the defaults of the DFT code."]}, "run_times": {"this_property": ["r²SCAN single point (8 atoms, 432 k-points, spin-polarised): 37 s on 4 vCPUs (Intel Xeon).", "NumPy and SciPy, dipolar sum over the spin density: 4 s on 4 vCPUs (Intel Xeon).", "r²SCAN single point with force-theorem magnetic anisotropy, continued from the converged state (8 atoms, 432 k-points, 3,456-point k-mesh for the non-self-consistent bands, spin-polarised): 6.7 min on 4 vCPUs (Intel Xeon).", "Together these used 29 vCPU-minutes."]}}